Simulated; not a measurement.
{"formula": "C13H9I4N", "space_group": "P-1", "property": "orbital make-up of the electronic states", "method": {"name": "r²SCAN+rVV10, with Löwdin's projections of the states", "program": "our DFT code", "known_error": "In our tests on 61 crystals, our DFT code and VASP agreed within 0.05 eV on a centre and 1 point on a share nine times in ten, but another choice of orbitals often changes a share by 10 to 60% of itself, and typically moves a centre by 0.1 eV, or by 0.3 for an early metal's d and 0.7 for a metal's p."}, "notes": ["Our DFT code projects the states on free atoms' orbitals, made orthogonal by Löwdin's method, and our own script averages over energy, so counts and shares are approximate.", "A shell's centre is the mean energy of the middle 80% of its filled states, over all its element's atoms, and its marks are the means around their 10% and 90% points. Its count includes its share of the bonds, so a formally empty shell has one too.", "What a shell has below the lowest energy that is counted, as in the 2s bands of N, O and F, is left out, so its count can be short.", "Energies are from the valence-band top, and states are counted down to −12 eV. A shell may have gaps between its marks, so its centre is a mean and needn't be a level. Weight in a distant band can pull a mark far out, and the centre too.", "The shares of the highest filled and the lowest empty state are means over any states that are degenerate with them. Those within 0.3 eV can differ, since a flatter band nearby can outweigh that state.", "The rest of the states lies in shells that aren't named, such as most elements' outer s, or in no orbital, as between the atoms.", "These states are calculated without spin–orbit coupling, which would split I 5p.", "The remaining notes are on the crystal's structure and ground state.", "With spin–orbit coupling a gap in r²SCAN+rVV10 is usually too narrow, so it needn't be nearer the real one than the gap without."], "caution": "The crystal's structure or ground state is in some doubt; see the notes after the results.", "values": {"filled_shells": {"C 2p": {"electrons_per_atom": 2.7, "centre_eV": -5.48, "lower_mark_eV": -9.4, "upper_mark_eV": -1.8}, "H 1s": {"electrons_per_atom": 0.6, "centre_eV": -6.4, "lower_mark_eV": -9.6, "upper_mark_eV": -4.1}, "N 2p": {"electrons_per_atom": 2.4, "centre_eV": -6.79, "lower_mark_eV": -9.4, "upper_mark_eV": -3.3}, "I 5p": {"electrons_per_atom": 5.1, "centre_eV": -1.43, "lower_mark_eV": -3.8, "upper_mark_eV": -0.2}}, "shares_within_0.3_eV_of_the_valence_band_top_percent": {"I 5p": 89, "C 2p": 10, "the rest": 1}, "shares_within_0.3_eV_of_the_conduction_band_bottom_percent": {"C 2p": 83, "I 5p": 11, "N 2p": 2, "the rest": 3}, "shares_of_the_highest_filled_state_percent": {"I 5p": 88, "C 2p": 11, "the rest": 1}, "shares_of_the_lowest_empty_state_percent": {"C 2p": 88, "I 5p": 8, "N 2p": 1, "the rest": 3}}, "structure": {"cell": {"a": 7.214, "b": 10.338, "c": 11.407, "alpha": 102.96, "beta": 103.28, "gamma": 99.32}, "sites": [["C", "2i", 0.0944, 0.3767, 0.2481], ["C", "2i", 0.0154, 0.6257, 0.8671], ["C", "2i", 0.0453, 0.3969, 0.786], ["C", "2i", 0.1021, 0.7209, 0.4268], ["C", "2i", 0.1367, 0.4927, 0.3514], ["C", "2i", 0.0871, 0.5094, 0.8834], ["C", "2i", 0.2097, 0.73, 0.5463], ["C", "2i", 0.2461, 0.4993, 0.4708], ["C", "2i", 0.2469, 0.8502, 0.6455], ["C", "2i", 0.2847, 0.6153, 0.5704], ["C", "2i", 0.3497, 0.8554, 0.7634], ["C", "2i", 0.3913, 0.6233, 0.6938], ["C", "2i", 0.4195, 0.7403, 0.7868], ["H", "2i", 0.0421, 0.804, 0.4028], ["H", "2i", 0.0488, 0.7158, 0.9453], ["H", "2i", 0.1511, 0.2896, 0.2647], ["H", "2i", 0.0926, 0.3041, 0.7922], ["H", "2i", 0.1928, 0.9373, 0.6268], ["H", "2i", 0.1765, 0.5083, 0.9732], ["H", "2i", 0.2995, 0.41, 0.4846], ["H", "2i", 0.3774, 0.9468, 0.8391], ["H", "2i", 0.4438, 0.5352, 0.7123], ["N", "2i", 0.0639, 0.6061, 0.3318], ["I", "2i", 0.096, 0.9772, 0.1667], ["I", "2i", 0.2754, 0.1025, 0.4313], ["I", "2i", 0.4438, 0.2479, 0.0272], ["I", "2i", 0.4577, 0.2444, 0.7019]], "relaxed_in": "r²SCAN+rVV10", "starting_structure": "a measured one from the Crystallography Open Database"}, "ground_state": {"method": "r²SCAN+rVV10", "program": "our DFT code", "energy_above_hull_meV_per_atom": 192, "magnetic_order": "none"}, "notes_on_the_results": {"notes": ["The remaining notes are on the crystal's structure and ground state.", "The crystal's relaxation moved far from the starting structure.", "The ground state's band edges weren't searched for again with spin–orbit coupling, so its gap with that may be too wide.", "In our tests on crystals of molecules, so narrow a gap in r²SCAN+rVV10 was typically 25 to 40% narrower than HSE06's, which may itself be too narrow."]}, "run_times": {"this_property": ["Our DFT code, r²SCAN+rVV10 single point with density of states (54 atoms, 36 k-points, 288-point k-mesh for the density of states): 3.5 min on 16 vCPUs (Intel Xeon)."]}}